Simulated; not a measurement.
{"formula": "MgCoRuSn", "space_group": "F-43m", "property": "optical response and colour of a metal", "method": {"name": "r²SCAN", "program": "dft", "known_error": "In our tests on 21 metals, its reflectance near 633 nm missed the measured one by 4 percentage points in the median, but by 19 to 28 in copper, TiN and AuAl₂, and in an earlier test by 38 in VN."}, "notes": ["The spectrum is that of independent particles, without local fields or spin–orbit coupling. The free electrons' damping isn't calculated, but taken as 0.1 eV. The transitions between bands are smeared by 0.1 eV, and their lifetimes, which would smooth peaks and dips, are left out.", "A reflectance is a flat surface's at normal incidence, and the colour is that of its mirror reflection in daylight. They and ε are means over polarisations. The film is free-standing and has that mean ε, and the sunlight is AM1.5G. The sphere is far smaller than the wavelength, and a value for a range is a mean over photon energy.", "These are the figures of the magnetic order that is given, and can change much with that order. The plasma energy and colour can be far off if the moments are false. Its magnetic order, with its orbitals, has less symmetry than the structure, and so adds to any difference between polarisations. Domains, or warmth, would average that part out.", "The lowest plasmon is taken as the first energy at which ε₁ rises through zero with an ε₂ under 2, or under 5 if that zero is sharp. The strongest peak of energy loss can lie far higher. Over 8 eV ε₁ often grazes zero, so the plasmon can be many eV wide, and another zero could have counted. Its energy hasn't been tested against measurement.", "The remaining notes are on the crystal's structure and ground state.", "r²SCAN puts the magnetic metals Cr, Fe and Co too low in energy beside many of their compounds, so one that has been made can seem unstable, most of all where that element is among its competing phases.", "r²SCAN can give a metal moments that are too large, or that the real one lacks, and can choose the wrong order."], "values": {"unscreened_plasma_energy_of_free_electrons_eV": 4.32, "polarisation_of_plasmon_and_onset": "in the direction in which the crystal conducts best", "lowest_plasmon_eV": 18.26, "interband_onset_eV": null, "reflectance_percent": {"450 nm": 41, "550 nm": 56, "633 nm": 56, "650 nm": 56}, "permittivity_at_633_nm": {"ε1": -4.1, "ε2": 17}, "interband_ε2": {"0.5 eV": 18, "0.75 eV": 27, "1 eV": 28, "1.25 eV": 35, "1.5 eV": 30, "2 eV": 17, "3 eV": 7.2, "5 eV": 8.1}, "plasmonic_quality_−ε1/ε2_at_633_nm": 0.24, "colour_CIELAB": {"L*": 80, "a*": -5, "b*": 13, "C*": 14}, "sunlight_absorbed_by_an_opaque_piece_percent": 43, "daylight_through_a_10_nm_film_percent": 29, "width_of_hyperbolic_range_eV": null, "absorption_of_a_small_sphere_in_water_um2_per_um3": {"400 to 700 nm": 23, "700 to 1350 nm": 5.1}, "mean_interband_ε2_from_800_to_2500_nm": 29}, "structure": {"cell": {"a": 6.22}, "sites": [["Mg", "4a", 0, 0, 0], ["Co", "4c", 0.25, 0.25, 0.25], ["Ru", "4d", 0.75, 0.75, 0.75], ["Sn", "4b", 0.5, 0.5, 0.5]], "relaxed_in": "r²SCAN", "starting_structure": "a calculated one from the Open Quantum Materials Database"}, "ground_state": {"method": "r²SCAN", "program": "dft", "energy_above_hull_meV_per_atom": 94, "magnetic_order": "antiferromagnetic"}, "notes_on_the_results": {"notes": ["The free electrons' plasma energy is 4.32 eV (4.9 at 38° from b, 4.9 at 38° from c and 2.9 at 55° from a). The plasmon is given for light polarised in the direction in which the crystal conducts best. That polarisation's ε₁ first rises through zero at 1.02 eV, but with an ε₂ of 27 that is too damped to count as a plasmon. The lowest zero that is sharp, or has little loss, is the plasmon at 18.26 eV.", "Up to 8 eV, the mean ε₂ of the transitions between bands has local peaks of 36 at 1.3 eV and 12 at 7.2 eV. For light polarised in the direction in which the crystal conducts best, the ε₂ of the transitions between bands is already over 1 at 0.3 eV, the lowest energy that is looked at, so no onset is given. A clear window, in which it stays under 1 just above the plasmon, is looked for only where the plasmon lies under 5 eV.", "At 633 nm, by axis, ε is −11 + 19i at 55° from b, −0.73 + 17i at 35° from a and −0.73 + 17i at 45° from c. Depending on the polarisation, the reflectance runs from 52 to 66%, a contrast of 14 points.", "Between 0.5 and 5 eV, a small sphere of it in water absorbs with its most prominent peak at 2.72 eV, where its cross-section for each volume is 38 μm² per μm³ and ε is −0.90 + 6.1i for the polarisation that absorbs most. The sphere's plasmon needs ε₁ near −3.5 and a small ε₂.", "From 0.45 eV to 1.02 eV, ε₁ is negative for one polarisation and positive for another, and that is the widest of several such stretches. But to count as hyperbolic it has to be larger in size than ε₂ in both, and no such range is 0.05 eV wide. Within that stretch it comes nearest at 0.57 eV, where ε is −43 + 22i at 42° from a and 21 + 42i at 55° from a.", "The order of its spins splits polarisations that the structure makes alike, so its contrast between polarisations and any hyperbolic range may owe something to that order, and aren't given as values."]}, "run_times": {"this_property": ["r²SCAN single point with independent-particle optics (8 atoms, 864 k-points, 116 bands, k·p interpolation between the k-points, spin-polarised): 84 s on 16 vCPUs (AMD EPYC)."]}}